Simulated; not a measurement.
{"material": "amorphous SiO₂/largely crystalline HfO₂ with an oxide layer of 50% Ac and 50% Zr", "family": "dipole layers between amorphous silica and largely crystalline hafnia", "design": {"dopant": "Zr", "codopant": "Ac", "share": 50}, "added_cations_1e14_per_cm2": {"Ac": 3.63, "Zr": 3.63}, "method": "Learned potentials made this structure. NEP89 quenched the two films, and PET-MAD relaxed them, and then, with every mass set to 25 u, melted the middle of the stack at 5000 K, held it at 3200 K for 4.5 ps, cooled it to 1400 K in 9 ps and then to 100 K, and relaxed it. r²SCAN at 500 eV (PAW, Γ point, dipole correction) then relaxed it for up to 12 steps, towards 0.12 eV/Å. Atoms tagged 0 stayed where the potentials put them, and those tagged 2 moved as one body. The undoped stacks' and crystalline oxides' values were calculated beforehand in the DFT code, with the same PAW files. A threshold shift is the vacuum step of a blank, which is the same stack with a layer of HfO₂, less this stack's.", "check_against_measurements": "This method missed its check: for six elements, differences between mean shifts were 0.32 V off, where 0.25 was allowed and predicting no change gives 0.44. That supports a large change's direction, and not its size. The other quantities are unchecked. No measured shift was compared for Ac. No measured shift was compared for Zr.", "limits": "There is no silicon channel, gate metal or fixed charge, and the layer was put at the interface by hand. The potentials have no explicit long-range electrostatics. PET-MAD's energies favour large dipoles more than r²SCAN's do, so it probably exaggerates differences between layers. The slab's free faces can set its gap. The melt's height is fixed by an assumed volume for each oxide, which the added thickness mostly repeats.", "note": "This is one small glass. Its step scatters from glass to glass by 0.6 to 1.2 V, depending on the layer, so only the mean of many is a prediction. A state's shares are as the DFT code divides it among the atoms, and another division would give other shares.", "zero_of_the_shifts": "The blank only adds HfO₂ to HfO₂, which should shift nothing, yet its vacuum step lies 0.26 ± 0.05 V from that of the stack with no layer, for an unknown cause. So the zero of these shifts is unsure by about that much, and those from the blank were mostly more negative than the measured ones.", "threshold_shift_of_all_cells_V": {"mean": -0.488, "standard_error": 0.071, "cells": 126, "mean_from_the_stack_with_no_layer": -0.225}, "r2SCAN": {"vacuum_step_hafnia_less_silica_eV": -0.986, "slab_gap_eV": 3.956, "highest_filled_state_shares": {"Si": 0.0, "O": 0.95, "Hf": 0.04, "Ac": 0.0, "Zr": 0.0}, "lowest_empty_state_shares": {"Si": 0.01, "O": 0.35, "Hf": 0.06, "Ac": 0.01, "Zr": 0.57}, "threshold_shift_V": -1.036, "largest_force_left_eV_per_angstrom": 1.797, "dopants": {"Ac": {"effective_coordination_number": 6.65, "oxygen_bond_angstrom": 2.575, "share_of_its_oxygens_on_Si": 0.67, "share_of_its_oxygens_on_Hf": 0.29}, "Zr": {"effective_coordination_number": 5.36, "oxygen_bond_angstrom": 2.074, "share_of_its_oxygens_on_Si": 0.63, "share_of_its_oxygens_on_Hf": 0.37}}, "Si_O_Si_bridges": 39, "oxygens_on_one_Si": 19, "O_O_bonds": 0}, "structure_from_the_learned_potentials": {"cell_angstrom": [10.5, 10.5, 30.0], "elements": "Si O Si O Si O Si Si O O O Si O Si O O O Si O O O O Si O Si O O O O Si O O O O O O Si Si Si Si Si O O O O O Si O O O O O O O O O Si O O O Si Si O O O Si O Si O O Si Si O O Hf Hf O O Hf O Hf O O O O Hf Hf O Hf O Hf O O Hf O O O O O Hf O Hf O O O O Hf O O O O Hf O O Hf O O Hf Hf O O Hf O Hf Hf O Hf O O O Hf O O O Hf O O O O O O Hf Hf O O O Ac O O O Zr O O O O Ac Ac Zr Zr O O O Zr Ac O O", "tags": "0101000011111101111111011001100100101110100001111000001000010100110100101212211221211221122211122111212111112212111122111222121212212212221212221111111111111111111111", "positions_angstrom": [[3.743, 9.258, 7.509], [6.979, 3.386, 18.652], [0.996, 9.025, 6.668], [3.549, 9.443, 12.478], [5.669, 6.847, 7.675], [3.729, 0.395, 7.723], [1.188, 6.043, 6.348], [9.689, 3.949, 6.117], [9.614, 7.963, 16.859], [3.316, 10.289, 15.767], [5.87, 5.533, 12.939], [8.733, 0.947, 9.527], [0.591, 8.138, 10.532], [1.187, 3.781, 11.125], [6.398, 7.084, 9.1], [5.243, 3.547, 11.217], [4.667, 10.336, 19.091], [6.443, 4.457, 11.904], [0.188, 4.365, 10.032], [9.094, 10.046, 10.277], [7.747, 3.612, 12.535], [0.122, 2.981, 12.153], [3.985, 4.706, 6.47], [1.533, 6.504, 18.904], [2.78, 1.103, 16.636], [5.349, 4.508, 5.544], [6.988, 3.467, 7.378], [8.72, 2.115, 10.63], [1.816, 0.756, 12.926], [10.188, 5.199, 8.782], [9.614, 4.097, 7.744], [1.973, 10.294, 10.464], [8.946, 6.193, 9.067], [3.477, 3.138, 6.708], [1.661, 5.043, 11.955], [4.702, 2.614, 8.79], [2.23, 5.57, 13.336], [9.627, 8.73, 11.148], [4.159, 2.65, 10.386], [4.295, 1.884, 7.405], [8.945, 2.574, 12.133], [2.595, 9.152, 6.36], [4.532, 5.652, 7.72], [8.241, 4.316, 5.411], [0.747, 9.041, 8.278], [2.547, 3.132, 10.49], [4.475, 9.113, 15.853], [8.288, 7.727, 10.985], [9.946, 8.935, 12.702], [8.18, 1.117, 6.373], [0.695, 7.567, 6.001], [9.844, 1.242, 8.383], [0.072, 10.287, 6.179], [0.232, 5.026, 5.531], [4.034, 1.22, 11.173], [2.716, 5.594, 5.944], [6.854, 4.629, 6.226], [5.634, 1.477, 6.593], [7.288, 1.22, 8.784], [3.012, 6.885, 12.955], [9.772, 1.103, 6.731], [9.224, 6.423, 17.171], [5.046, 8.304, 7.173], [3.22, 8.6, 8.902], [7.167, 5.279, 10.707], [7.693, 6.591, 9.967], [6.85, 6.189, 6.736], [1.685, 8.965, 9.582], [0.929, 5.877, 7.959], [10.278, 2.436, 5.933], [2.874, 0.22, 11.767], [7.044, 1.832, 7.288], [7.043, 8.449, 20.818], [3.161, 3.152, 22.576], [5.783, 1.553, 18.601], [1.912, 6.643, 24.162], [6.016, 4.898, 24.586], [10.42, 5.261, 17.066], [3.217, 10.263, 20.506], [0.766, 4.894, 24.589], [1.913, 3.146, 24.162], [4.275, 1.47, 21.032], [8.411, 3.145, 22.576], [10.08, 3.154, 15.141], [1.804, 0.684, 17.829], [9.824, 8.394, 23.058], [7.163, 3.146, 24.163], [5.336, 4.719, 17.036], [3.023, 3.127, 20.483], [0.768, 8.394, 24.582], [4.575, 8.398, 23.058], [5.69, 10.147, 22.773], [4.291, 5.002, 20.871], [5.61, 4.898, 19.137], [9.609, 3.099, 18.914], [0.768, 1.396, 24.585], [8.41, 6.649, 22.576], [9.577, 1.351, 20.858], [1.652, 8.303, 17.104], [5.655, 8.426, 19.258], [3.209, 4.899, 24.534], [8.089, 6.659, 20.507], [0.438, 6.642, 22.773], [4.5, 3.132, 19.144], [4.291, 8.381, 20.903], [1.783, 4.889, 20.799], [8.337, 10.053, 20.338], [9.616, 8.332, 20.721], [0.44, 3.146, 22.772], [3.159, 10.145, 22.574], [6.969, 1.313, 16.982], [9.825, 4.894, 23.059], [1.611, 3.237, 18.89], [7.045, 4.849, 20.682], [0.424, 1.496, 19.167], [1.884, 8.747, 20.022], [8.46, 1.399, 24.534], [1.911, 10.144, 24.159], [0.372, 8.337, 18.746], [1.822, 1.295, 20.554], [4.76, 8.476, 17.314], [9.825, 1.396, 23.058], [6.017, 1.396, 24.588], [7.161, 6.647, 24.161], [8.165, 3.101, 20.383], [3.21, 8.396, 24.533], [2.88, 6.629, 20.524], [3.209, 1.398, 24.527], [7.259, 9.551, 18.567], [8.457, 4.897, 24.531], [4.575, 4.897, 23.059], [6.703, 6.69, 18.971], [8.46, 8.397, 24.534], [8.409, 10.148, 22.577], [0.38, 4.807, 19.317], [5.689, 3.146, 22.774], [3.16, 6.646, 22.576], [6.018, 8.399, 24.585], [7.106, 1.292, 20.176], [0.436, 10.145, 22.772], [5.658, 3.193, 14.77], [4.577, 1.396, 23.057], [7.163, 10.146, 24.163], [5.689, 6.648, 22.771], [2.073, 2.262, 15.654], [2.67, 5.083, 16.707], [7.555, 3.588, 16.004], [4.156, 6.646, 18.938], [9.398, 6.532, 18.848], [0.976, 6.003, 14.365], [3.081, 6.981, 17.214], [7.961, 5.913, 16.406], [9.567, 4.89, 20.88], [8.993, 1.442, 13.273], [4.179, 1.863, 16.997], [1.322, 8.67, 14.171], [8.069, 9.846, 16.277], [1.072, 4.385, 15.635], [0.333, 1.508, 14.144], [2.828, 4.337, 14.216], [5.839, 9.307, 15.02], [3.684, 7.794, 15.242], [4.173, 3.639, 15.833], [5.144, 7.764, 13.012], [10.422, 10.484, 15.24], [9.884, 10.191, 18.779]]}, "structure_after_r2SCAN": {"cell_angstrom": [10.5, 10.5, 30.0], "elements": "Si O Si O Si O Si Si O O O Si O Si O O O Si O O O O Si O Si O O O O Si O O O O O O Si Si Si Si Si O O O O O Si O O O O O O O O O Si O O O Si Si O O O Si O Si O O Si Si O O Hf Hf O O Hf O Hf O O O O Hf Hf O Hf O Hf O O Hf O O O O O Hf O Hf O O O O Hf O O O O Hf O O Hf O O Hf Hf O O Hf O Hf Hf O Hf O O O Hf O O O Hf O O O O O O Hf Hf O O O Ac O O O Zr O O O O Ac Ac Zr Zr O O O Zr Ac O O", "tags": "0101000011111101111111011001100100101110100001111000001000010100110100101212211221211221122211122111212111112212111122111222121212212212221212221111111111111111111111", "positions_angstrom": [[3.743, 9.258, 7.509], [7.97, 3.929, 17.795], [0.996, 9.025, 6.668], [3.671, 9.366, 11.953], [5.669, 6.847, 7.675], [3.729, 0.395, 7.723], [1.188, 6.043, 6.348], [9.689, 3.949, 6.117], [10.548, 8.428, 15.84], [4.196, 10.776, 15.067], [6.0, 5.585, 13.146], [8.732, 0.979, 9.528], [0.671, 8.357, 10.664], [1.394, 3.927, 11.026], [6.398, 7.084, 9.1], [5.51, 3.593, 11.181], [5.703, 10.9, 18.17], [6.633, 4.367, 12.203], [0.29, 4.328, 9.944], [9.056, 10.046, 10.201], [8.391, 4.015, 12.349], [0.468, 2.873, 11.911], [3.985, 4.706, 6.47], [2.505, 7.083, 18.08], [3.784, 1.544, 16.024], [5.349, 4.508, 5.544], [6.988, 3.467, 7.378], [8.786, 2.069, 10.699], [2.22, 0.822, 12.68], [10.188, 5.199, 8.782], [9.614, 4.097, 7.744], [2.062, 10.527, 10.201], [8.946, 6.193, 9.067], [3.477, 3.138, 6.708], [1.561, 5.234, 11.886], [4.702, 2.614, 8.79], [2.737, 5.718, 12.856], [9.631, 8.85, 11.18], [4.376, 2.78, 10.388], [4.295, 1.884, 7.405], [9.279, 2.697, 12.071], [2.595, 9.152, 6.36], [4.532, 5.652, 7.72], [8.241, 4.316, 5.411], [0.747, 9.041, 8.278], [2.819, 3.368, 10.522], [5.254, 9.552, 14.91], [8.345, 7.783, 10.953], [9.791, 9.179, 12.736], [8.18, 1.117, 6.373], [0.695, 7.567, 6.001], [9.844, 1.242, 8.383], [0.072, 10.287, 6.179], [0.232, 5.026, 5.531], [4.281, 1.289, 11.015], [2.716, 5.594, 5.944], [6.854, 4.629, 6.226], [5.634, 1.477, 6.593], [7.288, 1.22, 8.784], [3.701, 6.623, 12.042], [9.772, 1.103, 6.731], [10.158, 6.944, 16.343], [5.046, 8.304, 7.173], [3.22, 8.6, 8.902], [7.063, 5.52, 10.957], [7.709, 6.595, 10.007], [6.85, 6.189, 6.736], [1.715, 9.068, 9.57], [0.929, 5.877, 7.959], [10.278, 2.436, 5.933], [3.117, 0.258, 11.444], [7.044, 1.832, 7.288], [7.983, 9.041, 19.953], [4.14, 3.756, 21.682], [6.734, 2.157, 17.708], [2.891, 7.248, 23.268], [6.994, 5.502, 23.692], [11.36, 5.772, 16.459], [4.15, 10.913, 19.509], [1.744, 5.499, 23.695], [2.892, 3.75, 23.268], [5.245, 2.056, 20.101], [9.389, 3.75, 21.682], [10.974, 3.699, 14.614], [3.177, 1.105, 17.49], [10.803, 8.998, 22.164], [8.141, 3.75, 23.269], [6.448, 5.088, 16.085], [3.996, 3.754, 19.59], [1.747, 8.999, 23.689], [5.554, 9.002, 22.164], [6.668, 10.752, 21.879], [5.284, 5.595, 19.988], [6.613, 5.466, 18.242], [10.594, 3.674, 18.127], [1.746, 2.001, 23.691], [9.388, 7.253, 21.682], [10.53, 1.952, 20.011], [2.555, 8.881, 16.319], [6.647, 9.018, 18.34], [4.187, 5.504, 23.64], [9.025, 7.259, 19.639], [1.417, 7.247, 21.879], [5.45, 3.753, 18.238], [5.261, 9.002, 19.98], [2.769, 5.461, 19.936], [9.274, 10.629, 19.433], [10.568, 8.922, 19.891], [1.419, 3.751, 21.878], [4.138, 10.75, 21.681], [7.798, 1.808, 16.081], [10.804, 5.498, 22.165], [2.561, 3.849, 17.894], [7.996, 5.422, 19.794], [1.398, 2.076, 18.419], [2.841, 9.291, 19.224], [9.438, 2.004, 23.64], [2.89, 10.749, 23.266], [1.312, 8.942, 17.951], [2.74, 2.019, 19.848], [5.713, 8.955, 16.362], [10.804, 2.001, 22.164], [6.996, 2.0, 23.694], [8.14, 7.251, 23.267], [9.113, 3.661, 19.523], [4.188, 9.0, 23.639], [3.874, 7.258, 19.64], [4.188, 2.002, 23.634], [8.286, 10.068, 17.69], [9.435, 5.502, 23.637], [5.554, 5.502, 22.165], [7.667, 7.259, 18.091], [9.439, 9.001, 23.64], [9.388, 10.752, 21.683], [1.322, 5.414, 18.521], [6.668, 3.751, 21.88], [4.139, 7.251, 21.682], [6.997, 9.003, 23.691], [8.074, 1.858, 19.293], [1.415, 10.75, 21.878], [6.496, 3.361, 13.544], [5.556, 2.001, 22.163], [8.142, 10.751, 23.269], [6.667, 7.253, 21.877], [2.607, 2.448, 15.27], [3.824, 5.558, 15.955], [8.582, 3.966, 15.155], [5.144, 7.2, 18.052], [10.341, 7.22, 18.012], [1.953, 6.387, 14.13], [3.992, 7.486, 16.389], [8.934, 6.304, 15.638], [10.501, 5.52, 20.03], [9.352, 1.771, 13.409], [5.096, 2.5, 16.058], [1.743, 8.894, 13.878], [8.728, 10.269, 15.092], [2.08, 4.594, 15.39], [1.033, 1.891, 13.869], [3.337, 4.379, 13.612], [6.496, 9.7, 13.919], [4.371, 8.229, 14.43], [5.254, 4.278, 14.796], [5.622, 7.854, 12.173], [11.126, 10.89, 14.962], [10.946, 10.79, 18.019]]}, "run_times": ["melt and quench of 2 cells with the learned potential PET-MAD, 64 runs (166 atoms): 3,029 to 5,940 s each on 4 vCPUs (AMD EPYC, Intel Xeon).", "r²SCAN relaxation, 128 runs (166 atoms): 300 to 3,095 s each on 16 vCPUs (AMD EPYC, Intel Xeon).", "HSE06 single point, 4 runs (166 atoms): 790 to 1,558 s each on 16 vCPUs (AMD EPYC, Intel Xeon)."]}